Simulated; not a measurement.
{"formula": "RbZn2P3O10", "space_group": "C2/c", "property": "refractive index and optical absorption", "method": {"name": "r²SCAN by independent particles, moved to HSE06's gap, without excitons, local fields, phonons or spin–orbit coupling", "program": "dft", "known_error": "In our tests on 54 crystals with direct gaps over 1.2 eV, it missed the refractive index measured below the gap by 3% on average, while Abbe numbers were about a quarter too high, and absorption near the edge was often only half the measured."}, "notes": ["The onsets share the error of HSE06's gap. In our tests on 19 crystals other than halides to which it gave over 6 eV, HSE06 missed the measured gap, mostly an edge of absorption, by 0.65 eV on average, and was usually too narrow.", "The remaining notes are on the crystal's structure and ground state.", "The gap in r²SCAN is typically 20 to 30% too narrow, by our tests."], "structure": {"cell": {"a": 12.581, "b": 9.235, "c": 9.42, "beta": 115.89}, "sites": [["Rb", "4e", 0, 0.2026, 0.25], ["Zn", "8f", 0.2312, 0.048, 0.0514], ["P", "4e", 0, 0.6002, 0.25], ["P", "8f", 0.1657, 0.1926, 0.7268], ["O", "8f", 0.0483, 0.2956, 0.6576], ["O", "8f", 0.0985, 0.4873, 0.8703], ["O", "8f", 0.1462, 0.0782, 0.8285], ["O", "8f", 0.1638, 0.1313, 0.5769], ["O", "8f", 0.2289, 0.21, 0.1821]], "relaxed_in": "r²SCAN", "starting_structure": "a guess, made by putting other elements into another crystal's structure, and relaxing or resizing it with learned potentials"}, "values": {"refractive_index_at_long_wavelengths": 1.53, "electronic_permittivity": 2.34, "refractive_index_at_589_nm": 1.54, "refractive_index_at_589_nm_by_polarisation": {"at 18° from a": 1.53, "along b": 1.54, "at 44° from c": 1.55}, "birefringence_at_long_wavelengths": 0.021, "birefringence_at_589_nm": 0.021, "abbe_number": 77, "onset_of_direct_absorption_at_1_per_μm_eV": 7.03, "onset_above_band_gap_eV": 0.72, "onset_of_direct_absorption_at_10_per_μm_eV": 8.02, "direct_absorption_at_589_nm_per_μm": 0, "efficiency_of_an_ideal_solar_cell_0.5_μm_thick_by_direct_absorption_percent": 0.0}, "ground_state": {"method": "r²SCAN", "program": "dft", "energy_above_hull_meV_per_atom": 0, "magnetic_order": "none"}, "notes_on_the_results": {"notes": ["Every transition is moved up by 1.29 eV, which makes the least direct gap 6.35 eV, as in HSE06. The band gap in HSE06 is 6.31 eV, and without phonons nothing is absorbed between the two.", "The transition across r²SCAN's least direct gap, at Γ, is forbidden or nearly so: its Kane energy 2|p|²/m is under 0.01 eV. The first transition at that point whose mean Kane energy is 1 eV or more lies 0.91 eV higher.", "Direct absorption that is under 1 per μm, but can still matter in a thick piece, begins at the least direct gap of 6.35 eV.", "Some polarisation reaches 1 per μm at 6.91 eV, and at 7.22 eV all of them do, a spread of 0.31 eV. The first polarisation lies at 31° from a and the last at 58° from a, 89° apart.", "Up to 13 eV, the mean ε₂, smoothed by 0.1 eV, has a peak of 2.6 at 11.6 eV."]}, "run_times": {"this_property": ["HSE06 single point with band energies (32 atoms, 12 k-points, bands at 4 k-points): 37 s on 16 vCPUs (Intel Xeon).", "r²SCAN single point with independent-particle optics (32 atoms, 36 k-points, 210 bands, k·p interpolation between the k-points): 57 s on 16 vCPUs (Intel Xeon).", "r²SCAN single point with independent-particle optics (32 atoms, 36 k-points, 1 k-point for the optics, 63 empty bands): 28 s on 16 vCPUs (Intel Xeon).", "Together these used 33 vCPU-minutes."]}}